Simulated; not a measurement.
{"formula": "LaPtAuCd2", "space_group": "I4mm", "property": "electric field gradients and quadrupole couplings", "method": {"name": "r²SCAN", "program": "dft", "known_error": "These runs use's own PAW data, which differ from the ground state's."}, "notes": ["The gradients are for atoms at rest. Vzz is the tensor's principal value of largest size. A coupling is the size of eQVzz/h, for the isotope's tabulated quadrupole moment Q (Stone, IAEA, INDC(NDS)-0833, 2021).", "Spin–orbit coupling is left out, which can move the gradients at and beside Pt and Au. In our tests it moved some heavy elements' by next to nothing, and Bi's in Bi₂Se₃ by over half.", "We haven't compared a gradient at Pt with measurement, so the known error doesn't cover it."], "caution": "Some of these results are doubtful; see the notes after them.", "structure": {"cell": {"a": 4.146, "c": 13.224}, "sites": [["La", "2a", 0, 0, 0], ["Pt", "2a", 0, 0, 0.4111], ["Au", "2a", 0, 0, 0.6152], ["Cd", "4b", 0, 0.5, 0.2645]], "relaxed_in": "r²SCAN", "starting_structure": "a calculated one from the Open Quantum Materials Database"}, "values": {"sites": {"La": {"Vzz_1e21_V_per_m2": 11.5, "asymmetry": 0.0, "isotope": "139La", "quadrupole_coupling_size_MHz": 57.1, "highest_NQR_line_MHz": 12.2}, "Pt": {"Vzz_1e21_V_per_m2": -27.1, "asymmetry": 0.0}, "Au": {"Vzz_1e21_V_per_m2": -29.5, "asymmetry": 0.0, "Vzz_axis": "along c (towards a neighbouring Pt)", "isotope": "197Au", "quadrupole_coupling_size_MHz": 390, "highest_NQR_line_MHz": 195}, "Cd": {"Vzz_1e21_V_per_m2": -4.41, "asymmetry": 0.61}}}, "ground_state": {"method": "r²SCAN", "program": "dft", "energy_above_hull_meV_per_atom": 3, "magnetic_order": "none"}, "notes_on_the_results": {"notes": ["By Löwdin's projections in the DFT code, Au's d orbitals hold 9.72 electrons, and dxy + dx²−y² − (dxz + dyz)/2 − dz² is +0.01, with z along the axis of Vzz. These counts move charge from anions to cations, so they compare only between sites with like neighbours, and to about 0.03 electron. A positive imbalance makes Vzz more positive, but uneven p orbitals, which aren't counted, often outweigh it.", "The gradient at Pt is what is left of large parts that cancel.", "The gradient at Au is less sure than the known error says. Those of linear gold(I) were 11 to 38% too small, and those of square-planar gold(III) up to 1.9 mm/s off, most of all where the measured one is near zero.", "At La, Pt and Cd, a coarser mesh of k-points may change the gradient by up to a quarter, or by 0.04 × 10²¹ V/m² where it is small."]}, "run_times": {"this_property": ["r²SCAN single point with electric field gradients (5 atoms, 4,000 k-points): 2.0 min on 4 vCPUs (Intel Xeon).", "r²SCAN single point with electric field gradients on a coarser k-mesh as a check (5 atoms, 1,728 k-points): 25 s on 4 vCPUs (Intel Xeon).", "r²SCAN single point (5 atoms, 800 k-points): 14 s on 4 vCPUs (AMD EPYC).", "Together these used 11 vCPU-minutes."]}}